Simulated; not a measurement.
{"material": "amorphous Zr₆₂Ba₃₈ oxide", "family": "amorphous high-κ oxides", "design": {"base": "Zr", "second": "Ba", "second_percent": 38, "third": null, "third_percent": 0, "fourth": null, "fourth_percent": 0, "nitrogen": 0}, "nominal_atomic_percent": {"Ba": 14.5, "O": 61.83, "Zr": 23.66}, "method": "The learned potential PET-MAD-S 1.6 cooled 6 melts of about 101 atoms (starting temperature 4200 to 4400 K) at 92 to 97 K/ps, with its pressure corrected to DFT's, to 45% of their starting temperature, and then to 300 K in a few ps. r²SCAN+rVV10 then relaxed each glass's atoms and volume at 0 K. Springs kept the hot anions from pairing. So fast a quench leaves more disorder than a real glass has, and the composition may really crystallise or unmix. VASP then calculated the cells in r²SCAN+rVV10 at one k-point, without spin. A learned potential proposes how the ions follow a strain or a field, and directions in which it slides are pinned. That can leave one cell's modulus a fifth too high. The moduli are Voigt's averages, an upper bound. Neighbours are counted within 1.32 times the cation's usual distance to its three nearest anions, and their means are over the cations. The mean bond length averages each kind of bond's median. The formation energy is from the elements' crystals and molecules, with no correction. The electrons' responses are plain r²SCAN's. The spectrum is of independent electrons on a finer mesh, with the empty bands raised by HSE06's shift. Tauc's line is fitted where α is 30,000 to 200,000 per cm, and no gap is given where it ends well below the cells' lowest transitions. The index is at 633 nm, from ε∞ in a finite field, with that spectrum's dispersion.", "check_against_measurements": {"summary": "Against measurements on dense films and bulk glasses of oxides and oxynitrides, this method's mean error, and its root-mean-square error in a change, were: density 1% low and 5% (45 cases); Young's modulus 18% low and 21% (29 cases); index 1% high and 3% (34 cases); dielectric constant κ 3% low and 37% (76 cases); Tauc gap 13% low and 23% (31 cases, and 1 with no value). Over amorphous materials of all sorts, they were 1% high and 2% for 50 bond lengths, and 1% high and 13% for 53 coordination numbers. No formation energy or thermal conductivity was compared.", "properties": {"density": {"bar": "met", "least_change_taken_as_resolved": "12%"}, "Young's modulus": {"bar": "missed, with an error in a change of 21% (23% among films), against a bar of 11% and 64% for predicting no change", "least_change_taken_as_resolved": "26%"}, "refractive index": {"bar": "missed, with an error in a change of 4.1% among films, against a bar of 3.5% and 19% for predicting no change", "least_change_taken_as_resolved": "7%"}, "dielectric constant κ": {"bar": "missed, with an error in a change of 37% (45% among films), against a bar of 15% and 90% for predicting no change", "least_change_taken_as_resolved": "57%"}, "Tauc gap": {"bar": "missed, with an error in a change of 23%, against a bar of 9% and 39% for predicting no change", "least_change_taken_as_resolved": "26%"}, "mean bond length": {"bar": "missed, with an error in a change of 2.7% among films, against a bar of 2% and 22% for predicting no change", "least_change_taken_as_resolved": "4%"}, "mean coordination number": {"bar": "missed, with an error in a change of 13% (15% among films), against a bar of 10% and 69% for predicting no change", "least_change_taken_as_resolved": "17%"}}}, "known_limit": "In the comparison with measurements, five of nine films with much La or Zr had a calculated κ of 1.6 to 1.8 times the measured one, though two of LaLuO₃ had a third too little. So a rise in κ that comes from adding either may not be real.", "density_g_per_cm3": {"mean": 5.18, "standard_error": 0.043, "cells": 6}, "youngs_modulus_gpa": {"mean": 70.695, "standard_error": 3.762, "cells": 6}, "refractive_index": {"mean": 1.976, "standard_error": 0.012, "cells": 4}, "static_dielectric_constant": {"mean": 16.898, "standard_error": 0.666, "cells": 4}, "tauc_gap_ev": {"mean": 5.336, "standard_error": 0.018, "cells": 4}, "mean_coordination": {"mean": 6.267, "standard_error": 0.043, "cells": 6}, "mean_bond_length_angstrom": {"mean": 2.378, "standard_error": 0.006, "cells": 6}, "formation_energy_ev_per_atom": {"mean": -3.511, "standard_error": 0.004, "cells": 6}, "neighbours": {"Ba": {"O": {"number": 7.159, "median_distance_angstrom": 2.753}}, "O": {"Ba": {"number": 1.676, "median_distance_angstrom": 2.753}, "Zr": {"number": 2.191, "median_distance_angstrom": 2.092}}, "Zr": {"O": {"number": 5.722, "median_distance_angstrom": 2.092}}}, "spectrum": {"note": "Near and below the gap it includes the defect states that so fast a quench leaves.", "photon_energy_ev": [4.3, 4.8, 5.3, 5.8, 6.3, 6.8, 7.3, 7.8, 8.3], "epsilon_2": [0.0, 0.0, 0.031, 0.42, 1.708, 3.239, 4.329, 4.89, 4.873]}, "notes_on_the_results": {"remarks": ["HSE06's highest filled and lowest empty levels at Γ, which may be a defect's, lie 5.31, 5.13, 4.98, 4.94 eV apart in the cells. It puts the six levels on each side of the gap 1.07 eV further apart, on average, than r²SCAN does.", "Tauc's line is fitted to the cells' mean r²SCAN spectrum of independent electrons, raised by that much, where α is 30,000 to 200,000 cm⁻¹. α first reaches 10,000 cm⁻¹ at 5.50 eV and 100,000 cm⁻¹ at 6.05 eV.", "The cells' own indices are 2.006, 1.971, 1.948, 1.977, and those cells' mean density is 5.191 g/cm³."]}, "run_times": ["melt and quench on the learned potential PET-MAD-S 1.6 (with VASP's single points, to correct its pressure), 6 runs (100 to 102 atoms): 8,282 to 8,746 s each on 4 vCPUs (AMD EPYC).", "r²SCAN+rVV10 relaxation in VASP, 6 runs (100 to 102 atoms): 699 to 2,907 s each on 16 vCPUs (AMD EPYC, Intel Xeon).", "r²SCAN response to a field in VASP, 4 runs (100 to 102 atoms): 1,677 to 3,424 s each on 16 vCPUs (AMD EPYC, Intel Xeon).", "r²SCAN+rVV10 force constants in VASP, 4 runs (100 to 102 atoms): 740 to 1,029 s each on 16 vCPUs (AMD EPYC, Intel Xeon).", "r²SCAN+rVV10 elastic constants in VASP, 6 runs (100 to 102 atoms): 1,202 to 2,801 s each on 16 vCPUs (AMD EPYC, Intel Xeon).", "HSE06 levels in VASP, 4 runs (100 to 102 atoms): 238 to 634 s each on 16 vCPUs (AMD EPYC).", "r²SCAN optical spectrum in VASP, 4 runs (100 to 102 atoms): 773 to 1,175 s each on 16 vCPUs (AMD EPYC, Intel Xeon)."]}